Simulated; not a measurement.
{"formula": "Ra2MnUO6", "space_group": "Fm-3m", "property": "magnetic ground state among collinear orders", "method": {"name": "r²SCAN+U (U = 1.7 eV on Mn and 1 eV on uranium)", "program": "dft", "known_error": "On oxides and halides with a U in our tests, it told rightly whether a magnet has a net moment or is an antiferromagnet in 158 of 184, missed measured ordered moments by 0.3 μB on average, and gave an order to 10 of 11 that really have none."}, "notes": ["The moments are spins alone, and a site's is that within a sphere whose radius is about 0.4 of its atom's shortest bond.", "The values with spin–orbit coupling rest on a further run, with no atom moved and the spins started along c. All the others leave it out.", "Nearly all the compounds of Ra from which the hull is built are copies of like elements' compounds, so a missing competing phase is likelier than usual.", "In our tests on oxides of divalent Mn or Ni, the gap in r²SCAN with a U was mostly too narrow, by up to 1.8 eV.", "With spin–orbit coupling a gap in r²SCAN+U is usually too narrow, so it needn't be nearer the real one than the gap without."], "caution": "Some of these results are doubtful; see the notes after them.", "structure": {"cell": {"a": 8.586}, "sites": [["Ra", "8c", 0.25, 0.25, 0.25], ["Mn", "4a", 0, 0, 0], ["U", "4b", 0.5, 0.5, 0.5], ["O", "24e", 0.2561, 0, 0]], "relaxed_in": "r²SCAN+U (U = 1.7 eV on Mn and 1 eV on uranium)", "starting_structure": "a guess, made by putting other elements into another crystal's structure, with its cell estimated from like compounds, by learned potentials and a fit to DFT's volumes"}, "values": {"magnetic_order": "ferromagnetic", "kind_of_order_is_decided_in_this_method": true, "net_moment_μB_per_formula_unit": 5.0, "magnetisation_T": 0.37, "site_moments_μB": {"Mn": 4.23, "U": 0.19}, "with_spin_orbit": {"sizes_of_spin_moments_μB": {"Mn": 4.23, "U": 0.17}, "net_spin_moment_μB_per_formula_unit": 4.98}, "without_it_on_the_same_k_points": {"sizes_of_spin_moments_μB": {"Mn": 4.23, "U": 0.19}, "net_spin_moment_μB_per_formula_unit": 5.0}, "list_of_orders": [{"order": "parallel spins", "energy_meV_per_magnetic_atom": 0}, {"order": "spins opposed in 2/3 of the Mn–Mn pairs at 6.07 Å", "energy_meV_per_magnetic_atom": 1.2}, {"order": "spins opposed in 1/4 of the Mn–Mn pairs at 6.07 Å", "energy_meV_per_magnetic_atom": 4.9}, {"order": "spins opposed in half of the Mn–Mn pairs at 6.07 Å", "energy_meV_per_magnetic_atom": 9.8}]}, "ground_state": {"method": "r²SCAN+U", "program": "dft", "energy_above_hull_meV_per_atom": 0}, "notes_on_the_results": {"notes": ["By their coarse meshes of k-points, the list's energies can be several meV off.", "The pairs that O bridges at over 140° are Mn–O–U at 4.29 Å (180°).", "This is the lowest state found from four collinear starts. The list's distances and energies, per Mn, are from rougher runs with fewer k-points, on the structure relaxed from parallel spins. With the full k-points, and relaxed only where that promised a gain, the best other state lies 1.2 meV per Mn higher."]}}